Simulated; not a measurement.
{"formula": "TmRh3B", "space_group": "Pm-3m", "property": "surface energy and work function", "of": {"face": "(1 1 1)", "termination": "half a plane of B, with TmRh3 at 1.20 Å beneath it as cut"}, "method": {"name": "r²SCAN on a slab", "program": "our DFT code", "known_error": "In our r²SCAN tests on four faces of Fe and Ni, work functions were 0.25 to 1.0 eV too low, and Fe's mean surface energy matched measurement; other magnets' are untested."}, "notes": ["The slab was started in the crystal's magnetic order, and no other was tried at the face.", "The surface stress is rough: in our test on one face of a metal, it went from 0.8 to 1.9 N/m with the mesh and the thickness.", "The cut leaves half of one plane on each side, and a face that ends in a whole plane can have very different values.", "The cut breaks 20.2 Rh–Rh (2.93 Å), 20.2 Tm–Rh (2.93 Å) and 10.1 Rh–B (2.07 Å) bonds per nm², for the two new faces together.", "The slab is bare and stoichiometric. A learned potential (PET-OMat) chose its cut and starting positions, from which r²SCAN relaxed it. A reconstruction may have been missed, and no other thickness was tried.", "The remaining notes are on the crystal's structure and ground state.", "Tm is calculated as trivalent, with its 4f electrons held in the core, so their moment and levels are left out. Its PAW file is pslibrary's, regenerated with an added f projector that was set by agreement with VASP."], "caution": "The crystal's structure or ground state is in some doubt; see the notes after the results.", "values": {"surface_energy_J_per_m2": 2.3, "work_function_eV": 4.66, "tensile_surface_stress_averaged_over_directions_N_per_m": 1.9, "outer_atoms_move_out_from_slab_middle_A": {"B": -0.12}}, "structure": {"cell": {"a": 4.145}, "sites": [["Tm", "1a", 0, 0, 0], ["Rh", "3c", 0, 0.5, 0.5], ["B", "1b", 0.5, 0.5, 0.5]], "relaxed_in": "r²SCAN", "starting_structure": "a measured one from the Crystallography Open Database", "slab": {"atoms": 50, "thickness_A": 12.0, "surface_cell": {"a": 5.86, "b": 10.15, "gamma": 90.0}}}, "ground_state": {"method": "r²SCAN", "program": "our DFT code", "energy_above_hull_meV_per_atom": 0, "magnetic_order_without_4f_moments": "ferromagnetic", "kind_of_order_is_decided_in_this_method": false}, "notes_on_the_results": {"notes": ["Another cut of this face gives 2.29 J/m², as the mean of its two sides.", "The remaining notes are on the crystal's structure and ground state.", "The magnetic order is undecided, since the lowest states are too close to rank with confidence. DFT often gives a metal weak moments, outside its 4f shells, that the real one lacks, so this one's may not be real. In the real crystal, ordered 4f spins can induce such weak moments, and set their order."]}, "run_times": {"this_property": ["The learned potential PET-OMat, first guess at the structure, which DFT may not use (5 atoms): 9 s on 4 vCPUs (AMD EPYC).", "The learned potential PET-OMat, screening and relaxations of candidate slabs, 3 runs (at most 96 atoms): from 24 s (1 face) to 1.9 min (7 faces) on 16 vCPUs (AMD EPYC), summing to 2.8 min.", "Our DFT code, r²SCAN relaxation in a fixed cell, 6 runs (spin-polarised, cell with vacuum, 5 steps): from 27 s (15 atoms, 81 k-points) to 2.6 min (50 atoms, 28 k-points) on 16 vCPUs, summing to 7.8 min.", "Our DFT code, r²SCAN single point, 10 runs: from 14 s (10 atoms, 1,610 k-points) to 6.0 min (50 atoms, 60 k-points, spin-polarised, cell with vacuum) on 16 vCPUs, summing to 22 min.", "Our DFT code, r²SCAN single point, 6 runs (5 atoms, spin-polarised): from 73 s (3,136 k-points) to 5.8 min (3,220 k-points) on 4 vCPUs (Intel Xeon), summing to 22 min.", "Together these used 10 vCPU-hours.", "These runs were for 5 cuts of its faces together."]}}